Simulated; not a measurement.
{"formula": "Sn3As2S6", "space_group": "P-3", "property": "Seebeck coefficient against doping and temperature", "of": {"carriers": "electrons"}, "method": {"name": "Boltzmann equation at a constant relaxation time, on r²SCAN's bands with spin–orbit coupling and without rVV10", "program": "The DFT code and BoltzTraP2 26.3.1", "known_error": "In our tests on 18 doped crystals with gaps under 1 eV in r²SCAN, it missed 76 measured coefficients by 24 μV/K in the median, and nine in ten by under 100."}, "notes": ["BoltzTraP2 interpolated the bands from 497 k-points that symmetry leaves distinct, and misses further points near the edges by about 3 meV.", "The undoped values hang on the gap, and the coefficient above all on the assumption that electrons and holes have the same relaxation time. At 300 K they hold only for a perfect crystal, since a real one's defects can outnumber so few carriers. At 300 K the coefficient can be tens of μV/K off, since the sums count no state over 18 kT from the Fermi level.", "Each mass is that of one parabolic band with as many electrons and the same conductivity or Seebeck coefficient. Those are of the electrons alone, and count the undoped crystal's own among them.", "The values without an axis are for grains of all orientations side by side.", "While one sign of carrier conducts, the coefficient depends on how the relaxation time changes with energy, and not on its length. The second set of values has scattering in proportion to the density of states, which in doped crystals missed measurements by more, nearly always falling short, and sometimes had the wrong sign.", "Doping only moves the Fermi level in the static crystal's bands, which is crude at 10²¹ per cm³. Phonon drag and polarons are left out, and whether the crystal can be so doped or so heated isn't calculated."], "caution": "Some of these results are doubtful; see the notes after them.", "structure": {"cell": {"a": 6.926, "c": 6.605}, "sites": [["Sn", "1a", 0, 0, 0], ["Sn", "2d", "1/3", "2/3", 0.4071], ["As", "2d", "1/3", "2/3", 0.9042], ["S", "6g", 0.0921, 0.3578, 0.7272]], "relaxed_in": "r²SCAN+rVV10", "starting_structure": "a calculated one from the Alexandria database"}, "values": {"net_doping_per_cm3": [1e+18, 1e+19, 1e+20, 1e+21], "seebeck_coefficient_microvolt_per_K": {"300 K": [-647, -449, -257, -91], "600 K": [-230, -519, -335, -148], "900 K": [51, -206, -367, -181]}, "seebeck_coefficient_with_scattering_by_density_of_states_microvolt_per_K": {"300 K": [-561, -366, -188, -73], "600 K": [418, -98, -286, -122], "900 K": [260, 294, -92, -152]}, "seebeck_coefficient_by_axis_microvolt_per_K": {"a": {"300 K": [-651, -453, -260, -91], "600 K": [-204, -519, -336, -148], "900 K": [65, -189, -366, -181]}, "c": {"300 K": [-640, -442, -251, -91], "600 K": [-281, -519, -334, -149], "900 K": [23, -239, -368, -183]}}, "conductivity_over_relaxation_time_1e18_per_ohm_m_s": {"300 K": [0.045, 0.45, 4.3, 35], "600 K": [0.078, 0.37, 3.6, 32], "900 K": [0.66, 0.64, 3.2, 30]}, "conductivity_over_relaxation_time_by_axis_1e18_per_ohm_m_s": {"a": {"300 K": [0.043, 0.42, 4.1, 34], "600 K": [0.079, 0.36, 3.5, 32], "900 K": [0.68, 0.63, 3.1, 29]}, "c": {"300 K": [0.05, 0.49, 4.7, 37], "600 K": [0.078, 0.39, 3.8, 34], "900 K": [0.63, 0.64, 3.4, 31]}}, "undoped_seebeck_coefficient_microvolt_per_K": {"300 K": 254, "600 K": 124, "900 K": 78}, "undoped_seebeck_coefficient_with_scattering_by_density_of_states_microvolt_per_K": {"300 K": 781, "600 K": 384, "900 K": 254}, "undoped_seebeck_coefficient_by_axis_microvolt_per_K": {"a": {"300 K": 302, "600 K": 144, "900 K": 90}, "c": {"300 K": 146, "600 K": 80, "900 K": 52}}, "undoped_conductivity_over_relaxation_time_1e18_per_ohm_m_s": {"300 K": 0.00029, "600 K": 0.086, "900 K": 0.68}, "undoped_conductivity_over_relaxation_time_by_axis_1e18_per_ohm_m_s": {"a": {"300 K": 0.0003, "600 K": 0.089, "900 K": 0.7}, "c": {"300 K": 0.00027, "600 K": 0.08, "900 K": 0.65}}, "undoped_carriers_of_each_sign_per_cm3": {"300 K": 1900000000000000.0, "600 K": 6.3e+17, "900 K": 5.5e+18}, "fermi_level_above_the_conduction_band_bottom_eV": {"300 K": [-0.12, -0.06, 0.0, 0.1], "600 K": [-0.3, -0.2, -0.07, 0.07], "900 K": [-0.38, -0.33, -0.16, 0.04]}, "conductivity_mass_in_electron_masses": {"300 K": [0.63, 0.63, 0.65, 0.8], "600 K": [0.77, 0.78, 0.79, 0.87], "900 K": [0.88, 0.88, 0.89, 0.95]}, "seebeck_mass_in_electron_masses": {"300 K": [3.3, 3.3, 3.3, 3.2], "600 K": [3.1, 3.1, 3.1, 3.0], "900 K": [2.9, 2.9, 2.9, 2.7]}, "highest_power_factor_over_relaxation_time_1e10_W_per_m_K2_s": {"300 K": 36, "600 K": 72, "900 K": 97}, "doping_at_that_power_factor_per_cm3": {"300 K": 4e+20, "600 K": 8e+20, "900 K": 1e+21}, "seebeck_coefficient_at_that_power_factor_microvolt_per_K": {"300 K": -159, "600 K": -169, "900 K": -181}, "gap_of_these_bands_eV": 0.48}, "ground_state": {"method": "r²SCAN+rVV10", "program": "dft", "energy_above_hull_meV_per_atom": 156, "magnetic_order": "none"}, "notes_on_the_results": {"notes": ["The undoped crystal's own electrons and holes change the coefficient by 10 μV/K or more up to 10¹⁹ per cm³ at 600 K and up to 10¹⁹ at 900 K, and the second set's often at heavier doping and lower temperature too. Those values, of which some even have their sign reversed, hang on the gap, and on giving electrons and holes the same relaxation time. r²SCAN usually makes a gap too narrow. HSE06 gives these bands a gap of 0.76 eV.", "The bands have a gap of 0.48 eV, against a gap of 0.51 eV without spin–orbit coupling.", "Within 0.3 eV of their bottom, the conduction bands have minima at a point near k = (0.23, 0, 0.32) (6 valleys), at a point near k = (0.25, 0.33, 0) (2 valleys, 0.02 eV higher), at a point near k = (0.03, 0.2, 0.43) (6 valleys, 0.03 eV higher), at a point near k = (0.33, 0.33, 0.05) (2 valleys, 0.06 eV higher) and further off at other points. Here k is in the reciprocal axes of the conventional cell. Valleys with a barrier of under 15 meV between them count as one.", "The highest power factor is sought among the dopings of 10¹⁷ to 10²¹ per cm³ that give the coefficient the carriers' own sign, and leave the Fermi level within 0.5 eV of the gap. At 900 K it is still rising at one of those limits.", "The remaining notes are on the crystal's structure and ground state.", "In r²SCAN+rVV10, a gap as narrow as this crystal's is often half the real one, or less."]}, "run_times": {"this_property": ["r²SCAN single point, 2 runs (11 atoms): 8 s (4×4×4 k-mesh) and 10 s (150 k-points) on 4 vCPUs (AMD EPYC).", "r²SCAN single point with band energies (11 atoms, 96 k-points, bands at 91 k-points): 8 s on 16 vCPUs (AMD EPYC).", "r²SCAN single point with band energies, 2 runs (11 atoms, 96 k-points): 10 s (bands at 21 k-points) and 15 s (bands at 47 k-points) on 4 vCPUs (AMD EPYC).", "r²SCAN+SOC single point with band energies, 4 runs (11 atoms, 81 k-points): from 12 s (bands at 18 k-points) to 88 s (bands at 275 k-points) on 16 vCPUs (Intel Xeon), summing to 3.0 min.", "BoltzTraP2, band interpolation and Boltzmann transport (11 atoms, 7 bands, 497 irreducible k-points): 13 s on 4 vCPUs (Intel Xeon).", "BoltzTraP2, band interpolation and search for valleys (11 atoms, 7 bands, 497 irreducible k-points): 13 s on 4 vCPUs (Intel Xeon).", "Together these used 55 vCPU-minutes."]}}